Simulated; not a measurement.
{"formula": "Ru2GeSi", "space_group": "P4/mmm", "property": "orbital make-up of the electronic states", "method": {"name": "r²SCAN, with Löwdin's projections of the states", "program": "our DFT code", "known_error": "In our tests on 61 crystals, our DFT code and VASP agreed within 0.05 eV on a centre and 1 point on a share nine times in ten, but another choice of orbitals often changes a share by 10 to 60% of itself, and typically moves a centre by 0.1 eV, or by 0.3 for an early metal's d and 0.7 for a metal's p."}, "notes": ["Our DFT code projects the states on free atoms' orbitals, made orthogonal by Löwdin's method, and our own script averages over energy, so counts and shares are approximate.", "A shell's centre is the mean energy of the middle 80% of its filled states, over all its element's atoms, and its marks are the means around their 10% and 90% points. Its count includes its share of the bonds, so a formally empty shell has one too.", "Energies are from the Fermi level, and states are counted down to −12 eV, or −17 for Ge 4s, Ge 4p and Si 3p. A shell may have gaps between its marks, so its centre is a mean and needn't be a level. Weight in a distant band can pull a mark far out, and the centre too.", "Densities of states are of both spins, and are converged to about 5%, except beside narrow peaks and in dips. Those at the Fermi level are averaged over about 0.1 eV, so beside a steep edge they take in its tail.", "The rest of the states lies in shells that aren't named, such as most elements' outer s, or in no orbital, as between the atoms. Most metals' empty p shells aren't projected on, so their neighbours' counts and shares take in part of that weight."], "structure": {"cell": {"a": 4.191, "c": 2.962}, "sites": [["Ru", "2e", 0, 0.5, 0.5], ["Ge", "1a", 0, 0, 0], ["Si", "1c", 0.5, 0.5, 0]], "relaxed_in": "r²SCAN", "starting_structure": "a calculated one from the Alexandria database"}, "values": {"filled_shells": {"Ru 4d": {"electrons_per_atom": 7.5, "centre_eV": -3.36, "lower_mark_eV": -6.9, "upper_mark_eV": -1.4}, "Ge 4s": {"electrons_per_atom": 1.2, "centre_eV": -10.47, "lower_mark_eV": -12.6, "upper_mark_eV": -4.2}, "Ge 4p": {"electrons_per_atom": 2.5, "centre_eV": -5.5, "lower_mark_eV": -9.4, "upper_mark_eV": -2.1}, "Si 3p": {"electrons_per_atom": 2.5, "centre_eV": -5.36, "lower_mark_eV": -9.2, "upper_mark_eV": -2.0}}, "states_at_the_fermi_level_per_eV_per_atom": 0.15, "mean_states_per_eV_per_atom_in_ranges_from_the_fermi_level": {"−1.5 to 0 eV": 0.38, "−0.3 to 0 eV": 0.12, "0 to 0.3 eV": 0.17, "0 to 1.5 eV": 0.59}, "shares_at_the_fermi_level_percent": {"Ru 4d": 50, "Si 3p": 11, "Ge 4s": 11, "Ge 4p": 10, "the rest": 19}, "states_at_the_fermi_level_per_eV_per_atom_of_its_element": {"Ru 4d": 0.15, "Ge 4s": 0.062, "Ge 4p": 0.057, "Si 3p": 0.062}}, "ground_state": {"method": "r²SCAN", "program": "our DFT code", "energy_above_hull_meV_per_atom": 61, "magnetic_order": "none"}, "notes_on_the_results": {"notes": ["Within 1.5 eV of the Fermi level the density of states, per eV and atom and averaged over about 0.1 eV, is highest (1.34) at +0.95 eV. It stays above half of that from +0.68 to +1.23 eV. Within 1.5 eV of the Fermi level it is lowest (0.12) at −0.20 eV."]}, "run_times": {"this_property": ["Our DFT code, r²SCAN single point with density of states (4 atoms, 972 k-points, 5,632-point k-mesh for the density of states): 16 s on 4 vCPUs (Intel Xeon)."]}}